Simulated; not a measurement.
{"formula": "Tl2OsBr2Cl4", "space_group": "C2/m", "property": "orbital make-up of the electronic states", "method": {"name": "r²SCAN+rVV10, with Löwdin's projections of the states", "program": "our DFT code", "known_error": "In our tests on 61 crystals, our DFT code and VASP agreed within 0.05 eV on a centre and 1 point on a share nine times in ten, but another choice of orbitals often changes a share by 10 to 60% of itself, and typically moves a centre by 0.1 eV, or by 0.3 for an early metal's d and 0.7 for a metal's p."}, "notes": ["Our DFT code projects the states on free atoms' orbitals, made orthogonal by Löwdin's method, and our own script averages over energy, so counts and shares are approximate.", "A shell's centre is the mean energy of the middle 80% of its filled states, over all its element's atoms, and its marks are the means around their 10% and 90% points. Its count includes its share of the bonds, so a formally empty shell has one too.", "The shares of the highest filled and the lowest empty state are means over any states that are degenerate with them. Those within 0.3 eV can differ, since a flatter band nearby can outweigh that state.", "The rest of the states lies in shells that aren't named, such as most elements' outer s, or in no orbital, as between the atoms. Most metals' empty p shells aren't projected on, so their neighbours' counts and shares take in part of that weight.", "These states are calculated without spin–orbit coupling, which would split Br 4p, Os 5d and Tl 6p.", "The remaining notes are on the crystal's structure and ground state.", "Without a U, the gap in r²SCAN+rVV10 of a compound with moments on an open d shell can be several times too narrow.", "The magnetic orders were compared without spin–orbit coupling, which is strong on Os, and can change which is lowest.", "r²SCAN+rVV10 can choose the wrong magnetic order, or give one to a crystal that really has none."], "structure": {"cell": {"a": 10.057, "b": 10.277, "c": 6.854, "beta": 137.26}, "sites": [["Tl", "4h", 0, 0.2472, 0.5], ["Os", "2a", 0, 0, 0], ["Br", "4g", 0, 0.243, 0], ["Cl", "4i", 0.2227, 0, 0.4919], ["Cl", "4i", 0.2586, 0, 0.0511]], "relaxed_in": "r²SCAN+rVV10", "starting_structure": "a calculated one from the Alexandria database"}, "values": {"filled_shells": {"Tl 6s": {"electrons_per_atom": 2.0, "centre_eV": -4.19, "lower_mark_eV": -5.9, "upper_mark_eV": -1.6}, "Tl 6p": {"electrons_per_atom": 0.8, "centre_eV": null, "lower_mark_eV": null, "upper_mark_eV": -1.5}, "Os 5d": {"electrons_per_atom": 6.1, "centre_eV": -3.51, "lower_mark_eV": -5.8, "upper_mark_eV": -0.4}, "Br 4p": {"electrons_per_atom": 5.2, "centre_eV": -2.94, "lower_mark_eV": -5.3, "upper_mark_eV": -1.5}, "Cl 3p": {"electrons_per_atom": 5.3, "centre_eV": -3.48, "lower_mark_eV": -5.8, "upper_mark_eV": -1.8}}, "shares_within_0.3_eV_of_the_valence_band_top_percent": {"Os 5d": 59, "Br 4p": 17, "Cl 3p": 16, "Tl 6s": 4, "Tl 6p": 3, "the rest": 1}, "shares_within_0.3_eV_of_the_conduction_band_bottom_percent": {"Os 5d": 69, "Cl 3p": 21, "Br 4p": 6, "Tl 6p": 3, "Tl 6s": 1, "the rest": 2}, "shares_of_the_highest_filled_state_percent": {"Os 5d": 63, "Cl 3p": 17, "Br 4p": 17, "Tl 6p": 2, "the rest": 1}, "shares_of_the_lowest_empty_state_percent": {"Os 5d": 70, "Cl 3p": 14, "Br 4p": 8, "Tl 6p": 5, "Tl 6s": 1, "the rest": 2}}, "ground_state": {"method": "r²SCAN+rVV10", "program": "our DFT code", "energy_above_hull_meV_per_atom": 3, "magnetic_order": "antiferromagnetic"}, "notes_on_the_results": {"notes": ["Part of Tl 6p lies far down, among the s bands, which pull its lower mark down to −15.9 eV, and can pull its centre too, which comes out at −6.06 eV, so neither is given as a value.", "Energies are from the valence-band top, and states are counted down to −12 eV, or −17 for Tl 6s, Tl 6p, Br 4p and Cl 3p. A shell may have gaps between its marks, so its centre is a mean and needn't be a level. Weight in a distant band can pull a mark far out, and the centre too."]}, "run_times": {"this_property": ["Our DFT code, r²SCAN+rVV10 single point with density of states (18 atoms, 4×4×4 k-mesh, 384-point k-mesh for the density of states, spin-polarised): 3.9 min on 16 vCPUs (Intel Xeon)."]}}